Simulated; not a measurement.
{"formula": "SbPoCl", "space_group": "P6_3mc", "property": "relaxed structure and formation energy", "method": {"name": "r²SCAN+rVV10", "program": "our DFT code", "known_error": "On layered crystals in our tests, it missed measured formation enthalpies by 0.08 eV per atom and volumes by 1.9% on average."}, "notes": ["A learned potential took the relaxation's first steps, and DFT finished it. No distortion of lower symmetry was looked for, except any that an order of spins or orbitals brings, so the crystal may be unstable against one.", "The values with spin–orbit coupling rest on a further run, with no atom moved. All the others leave it out. In our tests on six compounds, our DFT code and VASP differed by 0.01 eV per atom on average in the coupling's effect on the formation energy.", "The hull is built from a list of measured and predicted phases of these elements, in the same method. Most of those were relaxed by a learned potential and then loosely by DFT, which in a few left the potential's cell as it was.", "Without spin–orbit coupling, which lowers free atoms of Tl, Pb, Bi and Po, the cohesive energy is too high.", "The density takes Po's mass number as 209.", "Nearly all the compounds of Po from which the hull is built are copies of like elements' compounds, so a missing competing phase is likelier than usual.", "Polonium has no stable isotope, so this crystal is radioactive.", "Its two gaps alone don't show whether spin–orbit coupling has inverted the bands.", "Without spin–orbit coupling, the gap in r²SCAN+rVV10 of a compound of Pb, Bi or Po can be far wider than the real one, as it is in PbTe and Bi₂Te₃.", "With spin–orbit coupling a gap in r²SCAN+rVV10 is usually too narrow, unless the bands are inverted, so it needn't be nearer the real one than the gap without."], "caution": "Some of these results are doubtful; see the notes after them.", "values": {"formation_energy_eV_per_atom": -0.515, "energy_above_hull_meV_per_atom": 0, "cohesive_energy_eV_per_atom": 2.7, "band_gap_eV": 0.54, "gap_is_direct": true, "least_direct_gap_eV": 0.54, "density_g_per_cm3": 6.38, "volume_Å3_per_atom": 31.79, "magnetic_order": "none", "formation_energy_with_spin_orbit_eV_per_atom": -0.473, "band_gap_with_spin_orbit_eV": 0.07, "least_direct_gap_with_spin_orbit_eV": 0.07, "dimensions_of_bonding": 2, "is_polar": true, "nearest_neighbours_Å": {"Sb–Cl": 2.99, "Sb–Po": 3.02}, "neighbours": {"Sb": "3 Cl at 2.99 Å and 3 Po at 3.02 Å", "Po": "3 Sb at 3.02 Å", "Cl": "3 Sb at 2.99 Å"}, "lowest_mixture_of_other_formulas": [{"formula": "Sb8Po9", "space_group": "R-3m", "share_of_atoms": 0.472, "formation_energy_eV_per_atom": -0.033, "structure_is_by_analogy": true}, {"formula": "SbCl3", "space_group": "Pnma", "share_of_atoms": 0.444, "formation_energy_eV_per_atom": -1.099, "structure_is_from": "the Materials Project"}, {"formula": "Po", "space_group": "P3_221", "share_of_atoms": 0.083, "formation_energy_eV_per_atom": -0.024, "lies_below_the_elements_reference": true, "structure_is_by_analogy": true}], "energy_above_that_mixture_meV_per_atom": -9}, "structure": {"cell": {"a": 4.219, "c": 12.374}, "sites": [["Sb", "2b", "1/3", "2/3", 0], ["Po", "2b", "1/3", "2/3", 0.3562], ["Cl", "2a", 0, 0, 0.1404]], "relaxed_in": "r²SCAN+rVV10", "before_relaxation": {"source": "a calculated one, made by putting other elements into a structure from the Materials Project or the Crystallography Open Database, with its cell estimated from like compounds, by learned potentials and a fit to DFT's volumes", "space_group": "P6_3mc", "cell": {"a": 4.266, "c": 12.266}, "sites": [["Sb", "2b", "1/3", "2/3", 0], ["Po", "2b", "1/3", "2/3", 0.3587], ["Cl", "2a", 0, 0, 0.1407]]}}, "notes_on_the_results": {"notes": ["With a gap as narrow as this crystal's, r²SCAN+rVV10 can put the wrong valley lowest, as it does in Ge.", "Through its 3 Cl, Sb shares corners with 6 Sb (Sb–Cl–Sb 90°). That count leaves out Po.", "The strongest bonds, judged by their lengths, form layers, and the shortest contact between those is Po–Cl at 3.61 Å.", "The formation energy is relative to rhombohedral Sb, simple cubic Po and Cl₂ molecules.", "Another structure of this formula, one built by analogy with a form of SbTeCl, in space group P3m1, lies 2 meV per atom below the crystal, which counts as a tie, and has nearly the same volume.", "The relaxed crystal is itself among the listed phases, one built by analogy with a form of BiTeCl.", "No moments survive from a start with parallel spins.", "The band gap is direct, at Γ."]}, "run_times": {"relaxation_and_ground_state": ["Our DFT code, r²SCAN+rVV10 single point, 2 runs (6 atoms): 14 s (72 k-points) and 29 s (54 k-points, spin-polarised) on 4 vCPUs (AMD EPYC).", "Our DFT code, r²SCAN+rVV10 relaxation, 2 runs (6 atoms): 54 s (243 k-points, 7 steps) and 1.9 min (147 k-points, 17 steps) on 4 vCPUs (AMD EPYC).", "Our DFT code, r²SCAN+rVV10 single point with band energies, 2 runs (6 atoms, 192 k-points): 9 s (bands at 3 k-points) and 32 s (bands at 87 k-points) on 4 vCPUs (AMD EPYC).", "Our DFT code, r²SCAN+rVV10+SOC single point with band energies (6 atoms, 72 k-points, bands at 10 k-points): 64 s on 4 vCPUs (AMD EPYC).", "Our DFT code, r²SCAN+rVV10+SOC single point with band energies (6 atoms, 72 k-points, with a search for the band edges over many further k-points): 53 s on 16 vCPUs (AMD EPYC).", "Together these used 35 vCPU-minutes."]}}